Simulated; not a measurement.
{"formula": "BaPt2S3", "space_group": "P4_12_12", "property": "Seebeck coefficient against doping and temperature", "of": {"carriers": "electrons"}, "method": {"name": "Boltzmann equation at a constant relaxation time, on HSE06's bands with spin–orbit coupling, as our own script fitted them to its levels and r²SCAN's", "program": "The DFT code and BoltzTraP2 26.3.1", "known_error": "In our only tests with gaps over 1 eV in r²SCAN, on three oxides and TiCoSb, whose gaps reach 2.2 eV, it fell short of all 14 measured coefficients, typically by a third."}, "notes": ["BoltzTraP2 interpolated the bands from 181 k-points that symmetry leaves distinct, and misses further points near the edges by about 3 meV.", "Each mass is that of one parabolic band with as many electrons and the same conductivity or Seebeck coefficient.", "The values without an axis are for grains of all orientations side by side.", "While one sign of carrier conducts, the coefficient depends on how the relaxation time changes with energy, and not on its length. The second set of values has scattering in proportion to the density of states, which in doped crystals missed measurements by more, nearly always falling short, and sometimes had the wrong sign.", "The highest power factor is sought among the dopings of 10¹⁷ to 10²¹ per cm³ that give the coefficient the carriers' own sign, and leave the Fermi level within 0.5 eV of the gap.", "Doping only moves the Fermi level in the static crystal's bands, which is crude at 10²¹ per cm³. Phonon drag and polarons are left out, and whether the crystal can be so doped or so heated isn't calculated.", "The remaining notes are on the crystal's structure and ground state.", "The gap in r²SCAN is typically 20 to 30% too narrow, by our tests."], "values": {"net_doping_per_cm3": [1e+18, 1e+19, 1e+20, 1e+21], "seebeck_coefficient_microvolt_per_K": {"300 K": [-663, -465, -271, -97], "600 K": [-731, -533, -335, -137], "900 K": [-759, -561, -362, -162]}, "seebeck_coefficient_with_scattering_by_density_of_states_microvolt_per_K": {"300 K": [-603, -406, -224, -85], "600 K": [-707, -509, -313, -130], "900 K": [-747, -549, -351, -157]}, "seebeck_coefficient_by_axis_microvolt_per_K": {"a": {"300 K": [-665, -467, -274, -109], "600 K": [-743, -545, -347, -152], "900 K": [-772, -573, -375, -173]}, "c": {"300 K": [-661, -463, -267, -81], "600 K": [-713, -514, -316, -112], "900 K": [-737, -539, -340, -137]}}, "conductivity_over_relaxation_time_1e18_per_ohm_m_s": {"300 K": [0.022, 0.22, 2.2, 20], "600 K": [0.02, 0.2, 2.0, 19], "900 K": [0.018, 0.18, 1.8, 17]}, "conductivity_over_relaxation_time_by_axis_1e18_per_ohm_m_s": {"a": {"300 K": [0.019, 0.19, 1.8, 18], "600 K": [0.018, 0.18, 1.8, 18], "900 K": [0.017, 0.17, 1.7, 17]}, "c": {"300 K": [0.028, 0.28, 2.8, 25], "600 K": [0.024, 0.24, 2.3, 20], "900 K": [0.02, 0.2, 1.9, 17]}}, "fermi_level_above_the_conduction_band_bottom_eV": {"300 K": [-0.13, -0.07, -0.01, 0.09], "600 K": [-0.32, -0.2, -0.08, 0.07], "900 K": [-0.52, -0.35, -0.16, 0.05]}, "conductivity_mass_in_electron_masses": {"300 K": [1.3, 1.3, 1.3, 1.4], "600 K": [1.4, 1.4, 1.4, 1.5], "900 K": [1.6, 1.6, 1.6, 1.7]}, "seebeck_mass_in_electron_masses": {"300 K": [3.7, 3.7, 3.7, 3.5], "600 K": [3.2, 3.2, 3.1, 2.7], "900 K": [2.6, 2.6, 2.6, 2.3]}, "highest_power_factor_over_relaxation_time_1e10_W_per_m_K2_s": {"300 K": 22, "600 K": 38, "900 K": 45}, "doping_at_that_power_factor_per_cm3": {"300 K": 5e+20, "600 K": 6e+20, "900 K": 8e+20}, "seebeck_coefficient_at_that_power_factor_microvolt_per_K": {"300 K": -148, "600 K": -177, "900 K": -185}, "gap_of_these_bands_eV": 2.06}, "structure": {"cell": {"a": 6.815, "c": 12.387}, "sites": [["Ba", "4a", 0.1768, 0.1768, 0], ["Pt", "8b", 0.0062, 0.25, 0.3749], ["S", "4a", 0.7444, 0.7444, 0], ["S", "8b", 0.165, 0.256, 0.7461]], "relaxed_in": "r²SCAN", "starting_structure": "a measured one from the Crystallography Open Database"}, "ground_state": {"method": "r²SCAN", "program": "dft", "energy_above_hull_meV_per_atom": 0, "magnetic_order": "none"}, "notes_on_the_results": {"notes": ["The bands are r²SCAN's, corrected by a fit to HSE06's own levels at 46 k-points. Near the edges the fit misses a point that is left out of it by about 10 meV, on average.", "The bands have a gap of 2.06 eV, against a gap of 1.24 eV in r²SCAN with spin–orbit coupling.", "Within 0.3 eV of their bottom, the conduction bands have minima at a point near k = (0.37, 0.37, 0) (4 valleys), at A (one valley, 0.12 eV higher), at Γ (one valley, 0.14 eV higher) and at Γ (one valley, 0.29 eV higher). Here k is in the reciprocal axes of the conventional cell. Near the conduction band's bottom the fit misses one of HSE06's own levels by 62 meV, so a valley there may be only the fit's, and the electrons' masses and coefficients may be well off. Valleys with a barrier of under 15 meV between them count as one."]}, "run_times": {"this_property": ["r²SCAN+SOC single point with band energies, 9 runs (24 atoms, 16 k-points): from 25 s (bands at 4 k-points) to 2.2 min (bands at 55 k-points) on 16 vCPUs (AMD EPYC), summing to 11 min.", "Gaussian-process model of a hybrid's correction to the bands, 4 runs: 2 to 4 s each on 4 vCPUs (Intel Xeon), summing to 11 s.", "HSE06+SOC single point with band energies, 7 runs (24 atoms, 8 k-points, bands at 6 k-points, light settings): 2.8 to 4.0 min each on 32 vCPUs (AMD EPYC), summing to 23 min.", "BoltzTraP2, band interpolation and Boltzmann transport (24 atoms, 36 bands, 181 irreducible k-points): 7 s on 4 vCPUs (Intel Xeon).", "BoltzTraP2, band interpolation and search for valleys (24 atoms, 36 bands, 181 irreducible k-points): 5 s on 4 vCPUs (Intel Xeon).", "Together these used 15 vCPU-hours."]}}